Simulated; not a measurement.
{"formula": "YSc2SnN", "space_group": "P4/mmm", "property": "Bader charges", "method": {"name": "r²SCAN, with Bader's analysis of the density", "program": "our DFT code", "known_error": "In our tests on over 100 crystals, our DFT code's and VASP's mean charges of an element differed by 0.01 e in the median, and by about 0.3 e at most, in perchlorates, where our DFT code's match a calculation with all the electrons."}, "notes": ["A Bader charge is not an oxidation state: in a salt it's usually smaller, and in an alloy it also counts how the atoms share the space.", "Our own script averages the atoms' charges, and gives any maximum of the density on a bond between two like atoms of a non-metal or metalloid to those atoms.", "Electrons between the atoms, as in an electride, count as an atom's unless the density has a maximum there.", "The values leave out spin–orbit coupling."], "values": {"mean_charges_e": {"Y": 1.52, "Sc": 1.44, "Sn": -2.31, "N": -2.09}, "mean_basin_volumes_Å3": {"Y": 15.6, "Sc": 12.4, "Sn": 40.0, "N": 15.2}}, "structure": {"cell": {"a": 4.486, "c": 4.753}, "sites": [["Y", "1a", 0, 0, 0], ["Sc", "2e", 0, 0.5, 0.5], ["Sn", "1c", 0.5, 0.5, 0], ["N", "1b", 0, 0, 0.5]], "relaxed_in": "r²SCAN", "starting_structure": "a calculated one from the Alexandria database"}, "ground_state": {"method": "r²SCAN", "program": "our DFT code", "energy_above_hull_meV_per_atom": 99, "magnetic_order": "none"}, "run_times": {"this_property": ["Our DFT code, r²SCAN single point with Bader charges (5 atoms, 896 k-points): 12 s on 4 vCPUs (AMD EPYC)."]}}